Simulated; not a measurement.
{"formula": "YIr2", "space_group": "P6_3/mmc", "property": "plasma frequency and Fermi velocity", "method": {"name": "r²SCAN", "program": "The DFT code and BoltzTraP2 26.3.1", "known_error": "In our tests on 28 metals, its plasma frequencies missed the measured ones by 13% in the median and were mostly too high, most of all in the magnets Fe and FeSn, at 1.7 and 2.6 times the measured."}, "notes": ["BoltzTraP2 interpolated the bands from 1254 irreducible k-points. The sums over the Fermi surface are at 300 K, without spin–orbit coupling. The plasma frequency is Drude's, unscreened. All electrons are taken to have one mean free path λ, which isn't calculated. Correlations that make electrons heavier are left out."], "values": {"plasma_frequency_eV": 1.74, "rms_fermi_velocity_1e5_m_per_s": 3.19, "resistivity_times_mean_free_path_1e-16_ohm_m2": 55.5, "lowest_plasma_frequency_eV": 1.46, "highest_plasma_frequency_eV": 2.2, "resistivity_times_mean_free_path_along_best_axis_1e-16_ohm_m2": 37.7, "resistivity_times_mean_free_path_along_worst_axis_1e-16_ohm_m2": 72.5}, "structure": {"cell": {"a": 5.332, "c": 8.679}, "sites": [["Y", "4f", "1/3", "2/3", 0.0677], ["Ir", "2a", 0, 0, 0], ["Ir", "6h", 0.8302, 0.6604, 0.25]], "relaxed_in": "r²SCAN", "starting_structure": "a calculated one from the Alexandria database"}, "ground_state": {"method": "r²SCAN", "program": "dft", "energy_above_hull_meV_per_atom": 0, "magnetic_order": "none"}, "notes_on_the_results": {"notes": ["The plasma frequency is 1.46 eV in the ab plane and 2.20 along c, with a root mean square of 1.74. On their own k-mesh, these sums have 0.20 states per eV and atom at the Fermi level.", "The resistivity times λ is 72.5 × 10⁻¹⁶ Ω m² in the ab plane and 37.7 along c, with a harmonic mean of 55.5."]}, "run_times": {"this_property": ["r²SCAN single point with band energies (12 atoms, 320 k-points, bands at 48 k-points): 16 s on 4 vCPUs (AMD EPYC).", "r²SCAN single point with band energies, 9 runs (12 atoms, 320 k-points): from 6 s (bands at 100 k-points) to 42 s (bands at 320 k-points) on 16 vCPUs, summing to 3.4 min.", "BoltzTraP2, band interpolation and Boltzmann transport, 5 runs (12 atoms, 9 bands): from 3 s (48 irreducible k-points) to 19 s (1,254 irreducible k-points) on 4 vCPUs (AMD EPYC), summing to 36 s.", "Together these used 57 vCPU-minutes."]}}